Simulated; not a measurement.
{"formula": "Rb2LiUSe4", "space_group": "P2/m", "property": "refractive index and optical absorption", "method": {"name": "r²SCAN+rVV10 by independent particles, moved to HSE06's gap, without excitons, local fields, phonons or spin–orbit coupling", "program": "dft", "known_error": "We have no test on magnets, and in our tests on 54 other crystals with direct gaps over 1.2 eV, it missed the refractive index measured below the gap by 3% on average."}, "notes": ["In a magnet one shift for all transitions is crude, and those within an ion's own shell, which colour many such crystals, are missing. With uranium, spin–orbit coupling could lower the edge by anything from almost nothing to about 1.2 eV, and no value from this spectrum is corrected for that. If p, d or f levels of uranium form a band edge, spin–orbit coupling mixes them, which can brighten a weak or forbidden transition, though not one that parity forbids, and can shrink the spread between polarisations. r²SCAN+rVV10 misplaces the f levels of uranium, so the transitions from or to them are unreliable.", "Spin–orbit coupling, which is left out, splits a partly filled f shell, and may change the gap and this spectrum markedly.", "The onsets share the error of HSE06's gap. We have no test on such magnets, and in our tests on four magnetic dioxides of actinides HSE06 missed the measured gap by 0.3 eV on average.", "The remaining notes are on the crystal's structure and ground state.", "A partly filled 5f shell has several states in r²SCAN, and a calculation can end in one that is up to 0.1 eV per atom above the lowest, with another gap and another ranking of the magnetic orders.", "The ground state's moments on uranium are the spins alone, without the orbital moments that spin–orbit coupling brings. The real moments on uranium, and their order, may be quite different, or they may vanish.", "r²SCAN puts the filled 5f levels of uranium too high and the empty ones too low, so the real gap may be much wider than r²SCAN's.", "With spin–orbit coupling a gap in r²SCAN+rVV10 is usually too narrow, so it needn't be nearer the real one than the gap without.", "r²SCAN+rVV10 can choose the wrong magnetic order, or give one to a crystal that really has none."], "caution": "Some of these results are doubtful; see the notes after them.", "values": {"refractive_index_at_long_wavelengths": 2.36, "electronic_permittivity": 5.55, "refractive_index_at_589_nm": 2.64, "refractive_index_at_589_nm_by_polarisation": {"at 45° from c": 2.36, "at 28° from a": 2.72, "along b": 2.81}, "birefringence_at_long_wavelengths": 0.308, "birefringence_at_589_nm": 0.453, "abbe_number": null, "onset_of_direct_absorption_at_1_per_μm_eV": 1.82, "onset_above_band_gap_eV": 0.02, "onset_of_direct_absorption_at_10_per_μm_eV": 2.47, "direct_absorption_at_589_nm_per_μm": 1.2, "efficiency_of_an_ideal_solar_cell_0.5_μm_thick_by_direct_absorption_percent": 23.9}, "structure": {"cell": {"a": 7.013, "b": 4.273, "c": 8.157, "beta": 107.14}, "sites": [["Rb", "1a", 0, 0, 0], ["Rb", "1e", 0.5, 0.5, 0], ["Li", "1f", 0, 0.5, 0.5], ["U", "1g", 0.5, 0, 0.5], ["Se", "2m", 0.2504, 0, 0.6913], ["Se", "2n", 0.2746, 0.5, 0.3099]], "relaxed_in": "r²SCAN+rVV10", "starting_structure": "a calculated one from the Alexandria database"}, "ground_state": {"method": "r²SCAN+rVV10", "program": "dft", "energy_above_hull_meV_per_atom": 44, "magnetic_order": "antiferromagnetic"}, "notes_on_the_results": {"notes": ["Every transition is moved up by 0.76 eV, which makes the least direct gap 1.81 eV, as in HSE06. That is also its band gap, to within 0.02 eV.", "The transition across r²SCAN+rVV10's least direct gap is weak: its Kane energy 2|p|²/m is 0.05 eV, as a mean over polarisations. That is summed over the 2 transitions within about 0.03 eV of the lowest. The first transition at that point whose mean Kane energy is 1 eV or more lies 1.62 eV higher.", "Some polarisation reaches 1 per μm at 1.81 eV, and at 2.33 eV all of them do, a spread of 0.52 eV. The first polarisation lies at 26° from a and the last at 33° from c, 80° apart.", "Up to 9 eV, the mean ε₂, smoothed by 0.1 eV, has 5 peaks, of which the lowest in energy and the most prominent are 0.51 at 1.9 eV, 4.8 at 4.3 eV, 5.1 at 5.6 eV and 5.9 at 8.7 eV.", "Light of 589 nm lies above the direct gap, so the index there is the real part of a complex one, which we haven't tested and which can change fast with the wavelength. The mean index rises by 0.2463 from 656 to 486 nm, for an Abbe number of 6.7, which doesn't count, since the crystal absorbs at or near those wavelengths.", "Sunlight (AM1.5G) offers 19.6 mA/cm² above the band gap of 1.80 eV, of which a film 500 nm thick on a mirror, with no reflection at its front, absorbs 17.3. With only the radiative loss of a perfect absorber with that gap, a film's efficiency would be 23.9%."]}, "run_times": {"this_property": ["HSE06 single point with band energies (16 atoms, 24 k-points, bands at 6 k-points, spin-polarised): 15 min on 16 vCPUs (Intel Xeon).", "HSE06 single point with band energies (16 atoms, 24 k-points, bands at 6 k-points, spin-polarised): 8.6 min on 32 vCPUs (Intel Xeon).", "PBEsol+U single point, 2 runs (16 atoms, 6 k-points, spin-polarised): 16 to 42 s each on 4 vCPUs (Intel Xeon).", "PBEsol+U search for the lowest filling of the orbitals (16 atoms, 6 k-points, spin-polarised, light settings): 92 s on 4 vCPUs (Intel Xeon).", "r²SCAN+rVV10 single point with independent-particle optics, 2 runs (16 atoms, 84 k-points, spin-polarised): 36 s (1 k-point for the optics, 50 empty bands) and 21 min (107 empty bands, k·p interpolation between the k-points) on 16 vCPUs.", "Together these used 14 vCPU-hours."]}}